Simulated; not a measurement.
{"formula": "Pd3AuBi6Sb2", "space_group": "R-3", "property": "plasma frequency and Fermi velocity", "method": {"name": "r²SCAN+rVV10", "program": "The DFT code and BoltzTraP2 26.3.1", "known_error": "In our tests on 28 metals, its plasma frequencies missed the measured ones by 13% in the median and were mostly too high, most of all in the magnets Fe and FeSn, at 1.7 and 2.6 times the measured."}, "notes": ["BoltzTraP2 interpolated the bands from 2682 irreducible k-points. The sums over the Fermi surface are at 300 K, without spin–orbit coupling. The plasma frequency is Drude's, unscreened. All electrons are taken to have one mean free path λ, which isn't calculated. Correlations that make electrons heavier are left out."], "values": {"plasma_frequency_eV": 3.75, "rms_fermi_velocity_1e5_m_per_s": 5.87, "resistivity_times_mean_free_path_1e-16_ohm_m2": 22.0, "lowest_plasma_frequency_eV": 3.62, "highest_plasma_frequency_eV": 3.99, "resistivity_times_mean_free_path_along_best_axis_1e-16_ohm_m2": 20.2, "resistivity_times_mean_free_path_along_worst_axis_1e-16_ohm_m2": 23.0}, "structure": {"cell": {"a": 9.386, "c": 11.961}, "sites": [["Pd", "9d", 0.5, 0, 0.5], ["Au", "3b", 0, 0, 0.5], ["Bi", "18f", 0.0104, 0.2601, 0.6279], ["Sb", "6c", 0, 0, 0.1232]], "relaxed_in": "r²SCAN+rVV10", "starting_structure": "a calculated one, made by putting other elements into a structure from the Materials Project or the Crystallography Open Database and relaxing it with the learned potential PET-OMat"}, "ground_state": {"method": "r²SCAN+rVV10", "program": "dft", "energy_above_hull_meV_per_atom": 26, "magnetic_order": "none"}, "notes_on_the_results": {"notes": ["The plasma frequency is 3.62 eV in the ab plane and 3.99 along c, with a root mean square of 3.75. On their own k-mesh, these sums have 0.40 states per eV and atom at the Fermi level.", "The resistivity times λ is 23.0 × 10⁻¹⁶ Ω m² in the ab plane and 20.2 along c, with a harmonic mean of 22.0."]}, "run_times": {"this_property": ["r²SCAN+rVV10 single point with band energies, 11 runs (12 atoms, 175 k-points): from 17 s (bands at 46 k-points) to 66 s (bands at 894 k-points) on 16 vCPUs (AMD EPYC), summing to 8.2 min.", "BoltzTraP2, band interpolation and Boltzmann transport, 5 runs (12 atoms): from 5 s (5 bands, 46 irreducible k-points) to 48 s (6 bands, 2,682 irreducible k-points) on 4 vCPUs (AMD EPYC), summing to 73 s.", "Together these used 2.3 vCPU-hours."]}}